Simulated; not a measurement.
{"formula": "Zn2MnAl3S8", "space_group": "R-3m", "property": "relaxed structure and formation energy", "method": {"name": "r²SCAN", "program": "dft", "known_error": "On magnetic metals in our tests, it missed measured formation enthalpies by 0.08 eV per atom and volumes by 2% on average. Its competing phases and elements may have used one too. Put on one zero, their energies agreed within 0.13 meV per atom in nine of ten, but about one magnetic run in fifty ended in another state."}, "notes": ["A learned potential took the relaxation's first steps, and DFT finished it. No distortion of lower symmetry was looked for, except any that an order of spins or orbitals brings, so the crystal may be unstable against one.", "The hull is built from a list of measured and predicted phases of these elements, in the same method. Most of those were relaxed by a learned potential and then loosely by DFT, which in a few left the potential's cell as it was.", "In our tests the cohesive energies of 22 transition metals missed by 0.4 eV per atom on average, and a compound carries its elements' errors in proportion.", "The states at the Fermi level are averaged over about 0.1 eV.", "A label such as S1 counts that element's sites, in the structure's order.", "Our list of phases has no other structure of this formula, so none was compared.", "Without a U, r²SCAN can turn an insulating sulfide or selenide with moments into a metal, as r²SCAN did GaV₄S₈ in our tests, though most such metals had no gap in HSE06 either.", "r²SCAN can give a metal moments that are too large, or that the real one lacks, and can choose the wrong order."], "caution": "Some of these results are doubtful; see the notes after them.", "structure": {"cell": {"a": 7.101, "c": 17.364}, "sites": [["Zn", "6c", 0, 0, 0.3755], ["Mn", "3a", 0, 0, 0], ["Al", "9d", 0.5, 0, 0.5], ["S", "6c", 0, 0, 0.241], ["S", "18h", 0.1554, 0.8446, 0.0879]], "relaxed_in": "r²SCAN", "before_relaxation": {"source": "a calculated one, made by putting other elements into a structure from the Materials Project or the Crystallography Open Database and relaxing it with the learned potential PET-OMat", "space_group": "R-3m", "cell": {"a": 7.11, "c": 17.433}, "sites": [["Zn", "6c", 0, 0, 0.3746], ["Mn", "3a", 0, 0, 0], ["Al", "9d", 0.5, 0, 0.5], ["S", "6c", 0, 0, 0.2404], ["S", "18h", 0.1528, 0.8472, 0.0862]]}}, "values": {"formation_energy_eV_per_atom": -1.123, "energy_above_hull_meV_per_atom": 13, "cohesive_energy_eV_per_atom": 4.02, "band_gap_eV": 0.0, "states_at_fermi_level_per_eV_per_atom": 0.16, "unenhanced_sommerfeld_coefficient_mJ_per_K2_per_mol_of_atoms": 0.37, "density_g_per_cm3": 3.44, "volume_Å3_per_atom": 18.05, "magnetic_order": "ferromagnetic", "kind_of_order_is_decided_in_this_method": true, "net_moment_μB_per_formula_unit": 4.0, "dimensions_of_bonding": 3, "is_polar": false, "nearest_neighbours_Å": {"Zn–S": 2.33, "Al–S": 2.41, "Mn–S": 2.45}, "neighbours": {"Zn": "4 S (3 at 2.33 and 1 at 2.34 Å) [ZnS₄ tetrahedron]", "Mn": "6 S at 2.45 Å [MnS₆ octahedron, angles 85 to 95°]", "Al": "6 S (4 at 2.41 and 2 at 2.42 Å) [AlS₆ octahedron, angles 85 to 95°]", "S1": "1 Zn at 2.34 Å and 3 Al at 2.42 Å", "S2": "1 Zn at 2.33 Å, 2 Al at 2.41 Å and 1 Mn at 2.45 Å"}, "shortest_distances_of_other_pairs_Å": {"Mn–Al": 3.55, "Al–Al": 3.55}, "lowest_mixture_of_other_formulas": [{"formula": "ZnAl2S4", "space_group": "Fd-3m", "share_of_atoms": 0.75, "formation_energy_eV_per_atom": -1.204, "structure_is_from": "the Materials Project"}, {"formula": "MnS2", "space_group": "P-3m1", "share_of_atoms": 0.107, "formation_energy_eV_per_atom": -0.782, "structure_is_by_analogy": true}, {"formula": "MnS", "space_group": "F-43m", "share_of_atoms": 0.071, "formation_energy_eV_per_atom": -1.12, "structure_is_from": "the Materials Project"}, {"formula": "ZnS", "space_group": "F-43m", "share_of_atoms": 0.071, "formation_energy_eV_per_atom": -0.982, "structure_is_from": "the Materials Project"}], "energy_above_that_mixture_meV_per_atom": 13}, "notes_on_the_results": {"notes": ["Through its 4 S, Zn shares corners with 3 Mn and 9 Al. Through its 6 S, Mn shares edges with 6 Al, and corners with 6 Zn. Through its 6 S, Al shares edges with 2 Mn and 4 Al, and corners with 6 Zn.", "The formation energy is relative to hcp Zn, antiferromagnetic δ-Mn (lower in r²SCAN than its usual form), fcc Al and orthorhombic S₈.", "The MnS in the mixture lies 45 meV per atom below its usual form, which is in space group Fm-3m (COD 9008675).", "The Mn ions lie on a symmetry axis and, by a rough count from the net moment, may have their d level partly filled. Uniform strains that split it led to no clearly lower state, but no run started from a Jahn–Teller distortion that alternates from ion to ion. So r²SCAN could have missed a gap that needs such a distortion, or an order of the orbitals or charges.", "Its Fermi level lies about 0.4 eV below a gap of about 0.4 eV, with 1 hole between them for every 14 atoms."]}, "run_times": {"relaxation_and_ground_state": ["The learned potential PET-OMat, first guess at the structure, which DFT may not use (14 atoms): 7 s on 4 vCPUs (Intel Xeon).", "r²SCAN single point, 4 runs (14 atoms, spin-polarised): from 9 s to 13 s (both of those: 4×4×4 k-mesh, light settings) on 4 vCPUs (AMD EPYC), summing to 47 s.", "r²SCAN single point, 10 runs (spin-polarised): from 8 s (14 atoms, 6×6×6 k-mesh, light settings) to 1.8 min (56 atoms, 128 k-points) on 16 vCPUs (AMD EPYC), summing to 4.5 min.", "r²SCAN relaxation, 3 runs (spin-polarised): from 12 s (14 atoms, 196 k-points, 6 steps) to 92 s (56 atoms, 42 k-points, 9 steps) on 16 vCPUs (AMD EPYC), summing to 2.5 min.", "r²SCAN single point with band energies, 2 runs (14 atoms, 8×8×8 k-mesh, spin-polarised): 12 s (bands at 3 k-points) and 20 s (bands at 111 k-points) on 16 vCPUs (AMD EPYC).", "Together these used 2.1 vCPU-hours."]}}